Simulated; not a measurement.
{"formula": "Be2SnGeP4", "space_group": "I-4", "property": "self-trapping of a carrier as a small polaron", "of": {"carrier": "electron"}, "method": {"name": "r²SCAN supercell at one k-point, searched from several distortions in PBEsol, with the carrier's self-interaction avoided by taking its energy from an orbital of the distorted, neutral cell and its forces from a run with a twentieth of it", "program": "VASP 6.6.1, with our DFT code for the permittivities", "known_error": "In 34 cases in oxides and halides, of which only three were free holes, it agreed with measurement on whether a carrier traps itself."}, "notes": ["A starting distortion around a single atom was calculated for Ge and Sn, and for no other element.", "Only a few of the crystal's bonds and sites were distorted, so a trap elsewhere isn't ruled out.", "The values leave out spin–orbit coupling.", "The remaining notes are on the crystal's structure and ground state.", "The gap in r²SCAN is typically 20 to 30% too narrow, by our tests."], "structure": {"cell": {"a": 5.298, "c": 10.646}, "sites": [["Be", "2a", 0, 0, 0], ["Be", "2c", 0, 0.5, 0.25], ["Sn", "2b", 0, 0, 0.5], ["Ge", "2d", 0, 0.5, 0.75], ["P", "8g", 0.2121, 0.235, 0.1302]], "relaxed_in": "r²SCAN", "starting_structure": "a calculated one from the Open Quantum Materials Database"}, "values": {"trapping_energy_eV": 0.0}, "ground_state": {"method": "r²SCAN", "program": "our DFT code", "energy_above_hull_meV_per_atom": 15, "magnetic_order": "none"}, "notes_on_the_results": {"notes": ["The supercell has 48 atoms, and its images lie 9.9 Å apart. In that cell, at one mean-value k-point, away from Γ, VASP relaxed two starting distortions with PBEsol, in which none bound the electron, and then the likeliest of them with r²SCAN. In r²SCAN, at that k-point, the undistorted cell's lowest empty orbital is 40% on P, 28% on Sn, 20% on Ge and 12% on Be, counting only what lies within spheres about the atoms, which would miss much of it if it is s-like.", "No self-trapped electron was found. From the likeliest starting structure it spread too far to count as localised in both functionals, even when the forces that it exerts on the atoms were artificially increased. So the trapping energy is given as 0. A large polaron, wider than the cell, isn't ruled out."]}, "run_times": {"this_property": ["Our DFT code, r²SCAN single point (8 atoms, 75 k-points): 8 s on 4 vCPUs (Intel Xeon Platinum 8259CL).", "Our DFT code, r²SCAN DFPT Γ-point phonons, permittivity and Born charges with their ground state (8 atoms, 144 k-points, further k-points of its own for the field's response): 26 s on 16 vCPUs (AMD EPYC)."]}}